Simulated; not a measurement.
{"formula": "BiSb3Se6", "space_group": "P2_1/m", "property": "orbital make-up of the electronic states", "method": {"name": "r²SCAN+rVV10, with Löwdin's projections of the states", "program": "our DFT code", "known_error": "In our tests on 61 crystals, our DFT code and VASP agreed within 0.05 eV on a centre and 1 point on a share nine times in ten, but another choice of orbitals often changes a share by 10 to 60% of itself, and typically moves a centre by 0.1 eV, or by 0.3 for an early metal's d and 0.7 for a metal's p."}, "notes": ["Our DFT code projects the states on free atoms' orbitals, made orthogonal by Löwdin's method, and our own script averages over energy, so counts and shares are approximate.", "A shell's centre is the mean energy of the middle 80% of its filled states, over all its element's atoms, and its marks are the means around their 10% and 90% points. Its count includes its share of the bonds, so a formally empty shell has one too.", "Energies are from the valence-band top, and states are counted down to −17 eV. A shell may have gaps between its marks, so its centre is a mean and needn't be a level. Weight in a distant band can pull a mark far out, and the centre too.", "The shares of the highest filled and the lowest empty state are means over any states that are degenerate with them. Those within 0.3 eV can differ, since a flatter band nearby can outweigh that state.", "The rest of the states lies in shells that aren't named, such as most elements' outer s, or in no orbital, as between the atoms.", "These states are calculated without spin–orbit coupling, which would split Bi 6p, Sb 5p and Se 4p, and could mix or swap the make-up of the band edges.", "The remaining notes are on the crystal's structure and ground state.", "The ground state's band edges weren't searched for again with spin–orbit coupling, so its gap with that may be too wide. The ground state's two gaps alone don't show whether spin–orbit coupling has inverted the bands.", "Without spin–orbit coupling, the gap in r²SCAN+rVV10 of a compound of Pb, Bi or Po can be far wider than the real one, as it is in PbTe and Bi₂Te₃.", "With spin–orbit coupling a gap in r²SCAN+rVV10 is usually too narrow, unless the bands are inverted, so it needn't be nearer the real one than the gap without."], "values": {"filled_shells": {"Bi 6s": {"electrons_per_atom": 2.0, "centre_eV": -10.83, "lower_mark_eV": -14.1, "upper_mark_eV": -4.9}, "Bi 6p": {"electrons_per_atom": 2.3, "centre_eV": null, "lower_mark_eV": null, "upper_mark_eV": -2.0}, "Sb 5s": {"electrons_per_atom": 1.9, "centre_eV": -8.58, "lower_mark_eV": -12.9, "upper_mark_eV": -1.4}, "Sb 5p": {"electrons_per_atom": 2.5, "centre_eV": null, "lower_mark_eV": null, "upper_mark_eV": -2.0}, "Se 4p": {"electrons_per_atom": 4.5, "centre_eV": -2.81, "lower_mark_eV": -6.0, "upper_mark_eV": -0.9}}, "shares_within_0.3_eV_of_the_valence_band_top_percent": {"Se 4p": 75, "Sb 5s": 17, "Sb 5p": 4, "Bi 6p": 1, "the rest": 3}, "shares_within_0.3_eV_of_the_conduction_band_bottom_percent": {"Sb 5p": 48, "Bi 6p": 18, "Se 4p": 15, "Sb 5s": 2, "the rest": 17}, "shares_of_the_highest_filled_state_percent": {"Se 4p": 77, "Sb 5s": 18, "Sb 5p": 3, "the rest": 2}, "shares_of_the_lowest_empty_state_percent": {"Sb 5p": 47, "Bi 6p": 22, "Se 4p": 10, "Sb 5s": 2, "Bi 6s": 1, "the rest": 19}}, "structure": {"cell": {"a": 11.912, "b": 4.034, "c": 12.282, "beta": 105.68}, "sites": [["Bi", "2e", 0.1757, 0.25, 0.4963], ["Sb", "2e", 0.3521, 0.25, 0.9323], ["Sb", "2e", 0.5865, 0.25, 0.6448], ["Sb", "2e", 0.9426, 0.25, 0.1678], ["Se", "2e", 0.1313, 0.25, 0.9836], ["Se", "2e", 0.2521, 0.25, 0.2946], ["Se", "2e", 0.5859, 0.25, 0.9066], ["Se", "2e", 0.6128, 0.25, 0.4397], ["Se", "2e", 0.7589, 0.25, 0.2428], ["Se", "2e", 0.975, 0.25, 0.6204]], "relaxed_in": "r²SCAN+rVV10", "starting_structure": "a calculated one from the Alexandria database"}, "ground_state": {"method": "r²SCAN+rVV10", "program": "our DFT code", "energy_above_hull_meV_per_atom": 23, "magnetic_order": "none"}, "notes_on_the_results": {"notes": ["Part of Bi 6p lies far down, among the s bands, which pull its lower mark down to −11.1 eV, and can pull its centre too, which comes out at −4.18 eV, so neither is given as a value.", "Part of Sb 5p lies far down, among the s bands, which pull its lower mark down to −11.2 eV, and can pull its centre too, which comes out at −4.32 eV, so neither is given as a value."]}, "run_times": {"this_property": ["Our DFT code, r²SCAN+rVV10 single point with density of states (20 atoms, 63 k-points, 350-point k-mesh for the density of states): 88 s on 16 vCPUs (AMD EPYC)."]}}